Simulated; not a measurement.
{"formula": "Ti2MnRh", "space_group": "P4/mmm", "property": "Bader charges", "method": {"name": "r²SCAN, with Bader's analysis of the density", "program": "our DFT code", "known_error": "In our tests on over 100 crystals, our DFT code's and VASP's mean charges of an element differed by 0.01 e in the median, and by about 0.3 e at most, in perchlorates, where our DFT code's match a calculation with all the electrons."}, "notes": ["A Bader charge is not an oxidation state: in a salt it's usually smaller, and in an alloy it also counts how the atoms share the space.", "Our own script averages the atoms' charges, and gives any maximum of the density on a bond between two like atoms of a non-metal or metalloid to those atoms.", "Electrons between the atoms, as in an electride, count as an atom's unless the density has a maximum there."], "caution": "The crystal's structure or ground state is in some doubt; see the notes after the results.", "values": {"mean_charges_e": {"Ti": 1.31, "Mn": -1.14, "Rh": -1.48}, "mean_basin_volumes_Å3": {"Ti": 9.6, "Mn": 16.0, "Rh": 19.8}}, "structure": {"cell": {"a": 3.01, "c": 6.075}, "sites": [["Ti", "2g", 0, 0, 0.2345], ["Mn", "1c", 0.5, 0.5, 0], ["Rh", "1d", 0.5, 0.5, 0.5]], "relaxed_in": "r²SCAN", "starting_structure": "a calculated one from the Open Quantum Materials Database"}, "ground_state": {"method": "r²SCAN", "program": "our DFT code", "energy_above_hull_meV_per_atom": 0, "magnetic_order": "none"}, "notes_on_the_results": {"notes": ["The remaining notes are on the crystal's structure and ground state.", "Learned potentials relaxed some other structures of this formula and put them higher, and DFT didn't calculate them, so one may still be lower."]}, "run_times": {"this_property": ["Our DFT code, r²SCAN single point with Bader charges (4 atoms, 3,872 k-points): 21 s on 4 vCPUs (AMD EPYC)."]}}